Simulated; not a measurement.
{"defect": "a vacancy of O", "place": "6.1 Å into the amorphous Al₂O₃ from interface 2, SnO(001) over amorphous Al₂O₃", "stack": "amorphous Al₂O₃ on SnO(001)", "series": ["the O vacancy in a stack of amorphous Al₂O₃ on SnO(001), by its depth at interface 2, SnO(001) over amorphous Al₂O₃"], "model": "The clean cell has 221 atoms and is 10.7 × 10.7 Å in the plane. It repeats 15 Å of SnO and 13 Å of amorphous Al₂O₃, with no vacuum. The periodic stack has 15 Å of SnO(001), at its own lattice, and 13 Å of amorphous Al₂O₃, with two abrupt interfaces and no hydrogen. The glass was melted and quenched between the crystal's faces, with springs to keep the crystal whole, on the learned potential NEP89, and then annealed on the learned potential PET-MAD, while a restraint kept the layers from polarising along the normal. This one was chosen from 8 that r²SCAN+rVV10 relaxed, by their energies, gaps, built-in fields and odd coordinations. r²SCAN+rVV10 aged it by keeping whichever of 350 local disturbances lowered it, and relaxed its atoms and its period. Every Sn keeps its four O neighbours, and the outer ones' lone pairs face the glass. Three of those bond to Al, at 2.65 to 2.96 Å, and no other bond crosses. The disorder of so small a cell leaves a built-in field of about 0.2 V/nm in the SnO, in r²SCAN+rVV10. It is one model of many possible local structures.", "method": "Plane-wave PAW DFT in our DFT code, with waves that fade out about a cutoff of 510 eV and end at 561, the one k-point (¼, ¼, ¼) and 0.01 eV of Gaussian smearing. The meta-GGA r²SCAN and the screened hybrid HSE06 each relaxed all the atoms, at a fixed lattice. In this stack r²SCAN has rVV10 and HSE06 has D3(BJ), and the others have no dispersion. The learned potential PET-MAD, which knows no charge, relaxed 52 starts near this site and proposed 14 forms. Rough neutral single points, and then the relaxed states' orbitals, suggested which charges could be stable with the Fermi level between about -1.6 and 2.1 eV on HSE06's scale below. No charge past ±4 was tried, nor past ±2 in a cell that differs from the clean one only by an O atom or an added H. r²SCAN relaxed the likeliest forms, and some that were built by rule, with the charge +2, +1 or 0. In each charge that it held, it also relaxed any new form among the lowest two that another learned potential found from those forms and 32 or more distortions. That search had two rounds, whose starts and forms are counted together, repeats included. The second had more and other distortions, and handed up to twice as many forms to r²SCAN. HSE06 relaxed the lowest of them and further starts, with the charge +2, +1 or 0. Each charge's lowest state was then solved again, in every functional, with a free spin and a search for lower electronic states. A charge counts only if it stays at the defect. Its periodic images are removed by this study's own solution of Komsa and Pasquarello's model, with a Gaussian charge and a fitted dipole between layers of calculated permittivity, lined up at the far atoms. As a check, HSE06 relaxed each state again in a cell of twice the area, without that search. A layer's band edges are calculated apart, in the same functional on a k-mesh, and lined up by the potential at its inner atoms. They are the bulk material's, and lack a thin layer's confinement, though a monolayer's are those of the lone sheet. A crystal's have r²SCAN's shift from spin–orbit coupling, which nothing else has, and a glass's lie in the tails of its bands. No energy has vibrations or temperature.", "known_errors": "Against 10 measured levels of dangling bonds at Si and SiC under SiO₂, HSE06 was 0.58 eV off on average (28% of the gap). That failed our check, as it did no better between like cases than predicting no change. On Si its +1/0 levels were on average 0.31 eV too low (28%), and its 0/−1 levels 0.13 eV too high (12%). On SiC those of a C adatom over a second-layer C, which may not be the measured centre, were 2.01 eV too high (62%). Against 46 measured levels of main-group defects in bulk crystals, placed in the middle of such stacks' channels, HSE06 gave a value for 43, and was 0.13 eV off on average (7% of the gap). That missed our marks, but beat predicting no change between like cases. Against 24 measured levels of transition metals placed likewise, HSE06 was 0.18 eV off on average (13% of the gap). That passed our check. Against 9 measured levels in insulators, which are less surely assigned, HSE06 gave a value for 7, and was 0.54 eV off on average (8% of the insulator's calculated gap), mostly too low. That missed our marks, but beat predicting no change between like cases. Against 36 measured valence offsets at insulators, HSE06 was 0.73 eV off on average (36% of their size), mostly too low. That missed our marks, but beat predicting no change between like cases. HSE06's isotropic hyperfine couplings were a median of 22% from 9 measured ones. That missed our marks, but beat predicting no change between like cases. A 4×4 k-mesh moved r²SCAN's formation energies of seven defects by up to 0.03 eV (about 1%) in a stack on Si that is 12 Å wide, and a Si vacancy's by 0.18 eV (about 5%) in one of 11 Å. The search for forms had one round unless the method says two, and it can miss a lower one, above all in a glass. After one round, a harder search put some charge over 0.1 eV lower in r²SCAN in 18 of 70 random defects, by 0.55 eV on average (19% of those formation energies) and up to 1.3. After two, a third round did so in 8 of 50 others, by 0.47 eV on average (23% of those formation energies) and up to 1.0. A state with fewer than two unpaired electrons had our DFT code's light search for lower electronic states, and its standard one lowered none of 180 such states. In 139 defects, VASP's r²SCAN levels on the same structures differed by 0.02 eV on average (0.8% of the first layer's HSE06 gap).", "notes": ["A cell of twice the area moves HSE06's energy of charge 0 by +0.25 eV, so the values aren't converged to better than that.", "No vacancy was annealed. An ionic glass can close up around an ionised one, so charge +2 may reach lower forms, which would raise its levels. In two bulk cells of amorphous IGZO, anneals gained 0.5 to 0.9 eV, though much of that may have been the glass's own ageing.", "The defect may have further levels in its own layer's wider gap, since a charge whose orbital lies in the bands of SnO can't be kept on it here.", "At a level outside the gap of SnO, one of the two charges would in time give its carrier to those bands. It stays at the defect here, since this thin cell's gap is wider or its own atoms hold it."], "conventions": "Edges, levels and orbitals count from each functional's own valence edge of SnO, where that layer comes nearest to the defect. A formation energy has the Fermi level there, and exchanges atoms with O₂ molecules. Atoms keep their numbers in the clean stack. The near atoms' places count from the defect's centre, with z across the layers. Each is at its periodic image nearest that, so a bond may cross the cell's edge. An IAO charge is an atom's charge in our DFT code's intrinsic atomic orbitals. A distortion includes any shift of whole layers against each other, which so small a cell can exaggerate.", "the_site_in_the_clean_stack_in_HSE06": {"atoms": [{"atom": "O155", "bonds_angstrom": ["Al 1.837", "Al 1.856", "Al 1.875"], "bond_angles_degrees": [102.1, 122.4, 133.2], "iao_charge": -0.88}], "distances_between_its_neighbours_angstrom": [2.9, 3.25, 3.39]}, "band_edges_eV": {"HSE06": {"SnO": {"valence": 0.0, "conduction": 0.24}, "amorphous Al₂O₃": {"valence": -3.36, "conduction": 2.07}}, "HISS": {"SnO": {"valence": 0.0, "conduction": 0.4}, "amorphous Al₂O₃": {"valence": -3.98, "conduction": 2.52}}, "TASK": {"SnO": {"valence": 0.0, "conduction": 0.43}, "amorphous Al₂O₃": {"valence": -3.01, "conduction": 3.11}}, "r²SCAN": {"SnO": {"valence": 0.0, "conduction": -0.01}, "amorphous Al₂O₃": {"valence": -2.69, "conduction": 1.6}}, "G₀W₀ from HSE06, in the bulk crystal, on HSE06's scale, with no like correction to the defect's levels": {"known_error": "G₀W₀'s edges aren't shown to be better than the hybrids'. It has no vertex terms or vibrations, its gap of Si is 1.41 eV, or 26% over the 1.12 measured at room temperature, and a start from r²SCAN made seven crystals' gaps 6 to 15% narrower.", "SnO": {"valence": -0.73, "conduction": 0.07}}}, "lowest held charges as the Fermi level rises through the gap of SnO": {"HSE06": ["+2"], "HISS": ["+2"], "TASK": ["+2", "0"], "r²SCAN": ["+2"]}, "charge_transition_levels": [{"charges": "+2/+1", "eV": {"HSE06": 1.17, "HISS": 1.41, "TASK": 1.07, "r²SCAN": 0.94}, "against SnO": {"over the conduction edge": ["HSE06", "HISS", "TASK", "r²SCAN"]}, "in_HSE06": {"both_charges_can_be_the_lowest": false, "mass_weighted_distortion_angstrom_root_u": 8.1, "that without the shift of the whole SnO against the rest": 7.1, "note": "The two charges differ in their bonds, so the distortion and any relaxation energy include that rebonding, which may have a barrier.", "from the edges of SnO, eV": {"over_valence": 1.17, "under_conduction": -0.93}, "from the edges of amorphous Al₂O₃, eV": {"over_valence": 4.53, "under_conduction": 0.9}, "eV in a cell of twice the area": 1.39}}, {"charges": "+2/0", "eV": {"HSE06": 0.58, "HISS": 0.8, "TASK": 0.36, "r²SCAN": 0.41}, "against SnO": {"over the conduction edge": ["HSE06", "HISS", "r²SCAN"], "in the gap": ["TASK"]}, "in_HSE06": {"both_charges_can_be_the_lowest": true, "mass_weighted_distortion_angstrom_root_u": 11.6, "that without the shift of the whole SnO against the rest": 10.2, "note": "The two charges differ in their bonds, so the distortion and any relaxation energy include that rebonding, which may have a barrier.", "from the edges of SnO, eV": {"over_valence": 0.58, "under_conduction": -0.33}, "from the edges of amorphous Al₂O₃, eV": {"over_valence": 3.94, "under_conduction": 1.5}, "eV in a cell of twice the area": 0.76}}, {"charges": "+1/0", "eV": {"HSE06": -0.02, "HISS": 0.19, "TASK": -0.34, "r²SCAN": -0.11}, "against SnO": {"under the valence edge": ["HSE06", "TASK", "r²SCAN"], "in the gap": ["HISS"]}, "in_HSE06": {"both_charges_can_be_the_lowest": false, "mass_weighted_distortion_angstrom_root_u": 6.4, "note": "The two charges differ in their bonds, so the distortion and any relaxation energy include that rebonding, which may have a barrier.", "from the edges of SnO, eV": {"over_valence": -0.02, "under_conduction": 0.26}, "from the edges of amorphous Al₂O₃, eV": {"over_valence": 3.35, "under_conduction": 2.09}, "eV in a cell of twice the area": 0.14}}], "U = E(q+1) + E(q−1) − 2E(q), in eV, by q": {"+1": {"HSE06": -1.19, "HISS": -1.22, "TASK": -1.42, "r²SCAN": -1.05}}, "charge_states": [{"charge": "+2", "formation_energy_eV": {"HSE06": 5.01, "HISS": 4.66, "r²SCAN": 5.61}, "in_HSE06": {"net_spin_moment_mu_B": 0, "atoms": [{"atom": "Al125", "bonds_angstrom": {"O148": 1.684, "O162": 1.761, "O195": 1.777, "O163": 1.862}, "bond_angles_degrees": [85.6, 93.5, 103.9, 112.7, 112.7, 141.6], "iao_charge": 1.35, "iao_charge_in_the_clean_stack": 1.33}, {"atom": "Al127", "bonds_angstrom": {"O180": 1.748, "O161": 1.755, "O159": 1.761, "O149": 1.833}, "bond_angles_degrees": [98.6, 103.1, 105.0, 109.5, 112.0, 125.2], "iao_charge": 1.36, "iao_charge_in_the_clean_stack": 1.29}, {"atom": "Al126", "bonds_angstrom": {"O220": 1.766, "O221": 1.787, "O161": 1.795, "O198": 1.795}, "bond_angles_degrees": [84.2, 103.7, 111.5, 112.7, 113.6, 125.7], "iao_charge": 1.4, "iao_charge_in_the_clean_stack": 1.34}, {"atom": "Al99", "bonds_angstrom": {"O184": 1.718, "O203": 1.75, "O189": 1.783, "O209": 1.792}, "bond_angles_degrees": [88.3, 90.8, 104.0, 117.6, 123.7, 131.2], "iao_charge": 1.4, "iao_charge_in_the_clean_stack": 1.35}, {"atom": "O151", "bonds_angstrom": {"Al142": 1.757, "Al103": 1.769, "Al110": 1.843}, "bond_angles_degrees": [94.4, 131.4, 134.0], "iao_charge": -0.9, "iao_charge_in_the_clean_stack": -0.9}, {"atom": "Al110", "bonds_angstrom": {"O192": 1.772, "O198": 1.786, "O186": 1.79, "O151": 1.843}, "bond_angles_degrees": [85.4, 94.1, 106.9, 113.6, 118.8, 125.1], "iao_charge": 1.4, "iao_charge_in_the_clean_stack": 1.35}, {"atom": "O152", "bonds_angstrom": {"Al145": 1.791, "Al120": 1.831, "Al122": 1.842}, "bond_angles_degrees": [96.4, 96.6, 148.1], "iao_charge": -0.91, "iao_charge_in_the_clean_stack": -0.87}, {"atom": "O213", "bonds_angstrom": {"Al108": 1.643, "Al104": 1.706}, "bond_angles_degrees": [152.1], "iao_charge": -0.95, "iao_charge_in_the_clean_stack": -0.92}], "distances_across_the_defect_angstrom": {"Al127–Al126": 3.36, "Al125–Al127": 3.5, "Al125–Al126": 3.59}, "new_bonds_angstrom": {"Al110–O151": 1.84}, "broken_bonds_angstrom": {"Al99–O151": 3.78, "Al110–O152": 2.72, "Al110–O213": 3.14, "Al117–O148": 3.57, "Al119–O160": 2.84, "Al142–O149": 2.52, "Al142–O161": 3.39}, "largest_move_of_a_host_atom_angstrom": {"within 5 Å": 1.37, "beyond": 0.68}, "included_correction_for_periodic_images_eV": 0.44, "near_atoms_angstrom": {"O161": [0.39, 0.49, -1.04], "O148": [-0.59, -0.61, 1.51], "Al126": [-1.33, 1.0, -1.12], "Al127": [1.87, 0.74, -0.13], "Al125": [-0.23, -1.97, 0.57], "O220": [-2.7, 0.1, -0.46], "O163": [0.81, -2.51, -0.88], "O180": [1.68, 1.97, 1.1], "O159": [2.82, -0.53, 0.63], "Al135": [0.6, 0.12, -2.93], "O195": [-1.62, -2.53, -0.39], "O221": [-1.14, 0.77, -2.88], "Al116": [-0.31, -0.61, 3.25], "O198": [-1.57, 2.77, -0.95], "O205": [2.21, -0.71, -2.4], "O153": [0.35, 1.02, 3.45], "O149": [3.1, 1.6, -1.19], "O162": [0.2, -3.37, 1.55], "Al128": [1.79, 1.7, 2.82], "Al108": [-0.57, -3.56, -1.38], "O151": [1.24, 3.56, -0.99], "Al103": [2.13, 3.58, 0.54], "Al110": [-0.47, 4.07, -1.48], "Al142": [1.74, 3.16, -2.63], "Al122": [-3.33, 3.4, -0.84], "O213": [-1.1, -3.93, -2.88], "O186": [0.12, 3.86, -3.16], "O192": [-0.42, -5.15, -0.56], "O203": [2.51, -3.61, -2.84], "O152": [-3.02, 4.4, -2.35], "O189": [3.15, 4.08, -3.05], "Al104": [-0.88, -4.06, -4.57], "Al120": [-3.98, -4.86, -1.83], "Al99": [3.64, -4.94, -2.88], "Al145": [-3.27, 4.61, -4.11], "O184": [4.87, -4.98, -1.69], "O209": [3.73, -4.85, -4.67]}}, "change of HSE06's formation energy in a cell of twice the area, eV": -0.12, "higher_forms_without_the_electronic_search": {"r²SCAN": [{"eV_higher": 0.34, "net_spin_moment_mu_B": 0, "new_bonds_angstrom": {"Al110–O151": 2.02, "Al125–O165": 1.88}, "broken_bonds_angstrom": {"Al99–O151": 3.81, "Al105–O165": 2.65, "Al110–O213": 3.03, "Al119–O160": 2.94, "Al142–O161": 3.48}}, {"eV_higher": 0.63, "net_spin_moment_mu_B": 0, "new_bonds_angstrom": {"Al110–O151": 1.87, "Al125–O193": 1.93}, "broken_bonds_angstrom": {"Al99–O151": 3.88, "Al110–O152": 2.69, "Al110–O213": 3.06, "Al117–O148": 3.09, "Al119–O160": 2.75, "Al125–O163": 3.23, "Al142–O149": 2.58, "Al142–O161": 3.44}}]}}, {"charge": "+1", "formation_energy_eV": {"HSE06": 6.18, "HISS": 6.07, "r²SCAN": 6.55}, "in_HSE06": {"net_spin_moment_mu_B": 1, "atoms": [{"atom": "Al125", "bonds_angstrom": {"O148": 1.797, "O195": 1.817, "O162": 1.818, "O163": 2.106}, "bond_angles_degrees": [78.7, 86.8, 91.6, 98.0, 100.2, 176.0], "iao_charge": 1.04, "iao_charge_in_the_clean_stack": 1.33}, {"atom": "Al127", "bonds_angstrom": {"O161": 1.756, "O159": 1.763, "O180": 1.766, "O149": 1.919}, "bond_angles_degrees": [93.9, 97.9, 101.2, 104.8, 109.5, 139.2], "iao_charge": 1.25, "iao_charge_in_the_clean_stack": 1.29}, {"atom": "Al126", "bonds_angstrom": {"O220": 1.76, "O161": 1.78, "O221": 1.786, "O198": 1.786}, "bond_angles_degrees": [83.5, 106.6, 109.8, 111.3, 115.3, 126.3], "iao_charge": 1.39, "iao_charge_in_the_clean_stack": 1.34}, {"atom": "Al99", "bonds_angstrom": {"O184": 1.716, "O203": 1.748, "O189": 1.789, "O209": 1.8}, "bond_angles_degrees": [88.0, 90.1, 104.6, 117.3, 124.9, 130.9], "iao_charge": 1.4, "iao_charge_in_the_clean_stack": 1.35}, {"atom": "O151", "bonds_angstrom": {"Al142": 1.754, "Al103": 1.762, "Al110": 1.831}, "bond_angles_degrees": [95.5, 129.8, 134.6], "iao_charge": -0.91, "iao_charge_in_the_clean_stack": -0.9}, {"atom": "Al110", "bonds_angstrom": {"O192": 1.765, "O198": 1.787, "O186": 1.793, "O151": 1.831}, "bond_angles_degrees": [85.3, 94.4, 108.9, 111.3, 118.3, 127.4], "iao_charge": 1.4, "iao_charge_in_the_clean_stack": 1.35}, {"atom": "O152", "bonds_angstrom": {"Al145": 1.779, "Al120": 1.826, "Al122": 1.848}, "bond_angles_degrees": [96.3, 97.1, 150.4], "iao_charge": -0.92, "iao_charge_in_the_clean_stack": -0.87}, {"atom": "O213", "bonds_angstrom": {"Al108": 1.661, "Al104": 1.703}, "bond_angles_degrees": [151.5], "iao_charge": -0.95, "iao_charge_in_the_clean_stack": -0.92}], "distances_across_the_defect_angstrom": {"Al127–Al126": 3.35, "Al125–Al127": 3.37, "Al125–Al126": 3.68}, "new_bonds_angstrom": {"Al110–O151": 1.83}, "broken_bonds_angstrom": {"Al99–O151": 3.76, "Al110–O152": 2.77, "Al110–O213": 3.14, "Al119–O160": 2.87, "Al142–O161": 3.18}, "largest_move_of_a_host_atom_angstrom": {"within 5 Å": 1.23, "beyond": 0.63}, "hirshfeld_spins": {"Al125": 0.39, "Al127": 0.14, "O161": 0.06}, "hyperfine_couplings_MHz": [{"atom": "Al125", "isotope": "Al-27", "isotropic": 741.9, "principal_values": [710.5, 711.3, 803.8]}, {"atom": "O161", "isotope": "O-17", "isotropic": -80.1, "principal_values": [-95.2, -72.6, -72.4]}, {"atom": "Al127", "isotope": "Al-27", "isotropic": 67.8, "principal_values": [61.6, 61.7, 80.1]}, {"atom": "O163", "isotope": "O-17", "isotropic": -62.3, "principal_values": [-73.3, -56.9, -56.7]}], "localised_orbitals": [{"eV": -0.4, "spin": "up", "filling": 1.0, "share_on_the_near_atoms": 0.83, "largest_shares": {"Al125": 0.38, "Al127": 0.12, "O161": 0.09, "O148": 0.06}}], "included_correction_for_periodic_images_eV": 0.14, "near_atoms_angstrom": {"O161": [0.34, 0.65, -1.15], "Al127": [1.75, 0.65, -0.11], "Al125": [-0.31, -1.85, 0.8], "Al126": [-1.39, 1.04, -1.19], "O220": [-2.69, 0.13, -0.41], "O180": [1.6, 1.94, 1.08], "O163": [0.86, -2.6, -0.78], "O148": [-1.39, -1.3, 2.13], "O195": [-1.6, -2.44, -0.34], "O159": [2.88, -0.5, 0.62], "Al135": [0.56, 0.15, -2.95], "O221": [-1.21, 0.76, -2.95], "O205": [2.16, -0.7, -2.38], "O198": [-1.62, 2.8, -0.98], "O153": [0.14, 0.96, 3.31], "O149": [3.02, 1.61, -1.18], "Al116": [-0.44, -0.72, 3.52], "Al128": [1.64, 1.64, 2.8], "Al108": [-0.56, -3.5, -1.29], "O162": [0.07, -3.4, 1.68], "O151": [1.21, 3.62, -0.97], "Al103": [2.08, 3.56, 0.56], "Al110": [-0.48, 4.09, -1.47], "Al142": [1.73, 3.13, -2.57], "Al122": [-3.38, 3.41, -0.82], "O213": [-1.12, -3.87, -2.81], "O186": [0.1, 3.85, -3.14], "O192": [-0.48, -5.13, -0.53], "O203": [2.52, -3.57, -2.86], "O152": [-3.09, 4.4, -2.36], "O189": [3.11, 4.09, -3.05], "Al104": [-0.89, -4.03, -4.49], "Al120": [-4.0, -4.84, -1.82], "Al99": [3.61, -4.93, -2.87], "Al145": [-3.3, 4.63, -4.11], "O184": [4.85, -4.97, -1.69], "O209": [3.7, -4.84, -4.67]}}, "change of HSE06's formation energy in a cell of twice the area, eV": 0.09}, {"charge": "0", "formation_energy_eV": {"HSE06": 6.17, "HISS": 6.26, "r²SCAN": 6.44}, "in_HSE06": {"net_spin_moment_mu_B": 0, "atoms": [{"atom": "Al125", "bonds_angstrom": {"O148": 1.785, "O195": 1.821, "O162": 1.849, "Al127": 2.577}, "bond_angles_degrees": [92.7, 97.7, 101.6, 111.2, 121.0, 126.9], "iao_charge": 0.93, "iao_charge_in_the_clean_stack": 1.33}, {"atom": "Al127", "bonds_angstrom": {"O161": 1.776, "O159": 1.82, "O180": 1.853, "Al125": 2.577}, "bond_angles_degrees": [95.0, 97.6, 101.5, 103.0, 132.3, 133.1], "iao_charge": 0.91, "iao_charge_in_the_clean_stack": 1.29}, {"atom": "Al126", "bonds_angstrom": {"O220": 1.773, "O221": 1.786, "O161": 1.788, "O198": 1.789}, "bond_angles_degrees": [83.1, 107.5, 108.3, 110.4, 116.3, 127.6], "iao_charge": 1.38, "iao_charge_in_the_clean_stack": 1.34}, {"atom": "Al99", "bonds_angstrom": {"O184": 1.722, "O203": 1.741, "O189": 1.782, "O209": 1.816}, "bond_angles_degrees": [87.4, 88.8, 105.3, 115.4, 125.8, 134.0], "iao_charge": 1.4, "iao_charge_in_the_clean_stack": 1.35}, {"atom": "O151", "bonds_angstrom": {"Al103": 1.743, "Al142": 1.765, "Al110": 1.799}, "bond_angles_degrees": [101.3, 121.3, 136.1], "iao_charge": -0.91, "iao_charge_in_the_clean_stack": -0.9}, {"atom": "Al110", "bonds_angstrom": {"O186": 1.766, "O192": 1.78, "O151": 1.799, "O198": 1.802}, "bond_angles_degrees": [87.1, 95.2, 110.0, 111.8, 116.4, 127.4], "iao_charge": 1.39, "iao_charge_in_the_clean_stack": 1.35}, {"atom": "O152", "bonds_angstrom": {"Al145": 1.773, "Al120": 1.819, "Al122": 1.852}, "bond_angles_degrees": [96.7, 97.6, 149.1], "iao_charge": -0.92, "iao_charge_in_the_clean_stack": -0.87}, {"atom": "O213", "bonds_angstrom": {"Al108": 1.673, "Al104": 1.707}, "bond_angles_degrees": [145.9], "iao_charge": -0.95, "iao_charge_in_the_clean_stack": -0.92}], "distances_across_the_defect_angstrom": {"Al125–Al127": 2.58, "Al127–Al126": 3.11, "Al125–Al126": 3.66}, "new_bonds_angstrom": {"Al110–O151": 1.8, "Al125–Al127": 2.58}, "broken_bonds_angstrom": {"Al99–O151": 3.84, "Al110–O152": 2.8, "Al110–O213": 3.27, "Al119–O160": 2.8, "Al125–O163": 2.43, "Al127–O149": 3.12, "Al142–O161": 3.07}, "largest_move_of_a_host_atom_angstrom": {"within 5 Å": 1.25, "beyond": 0.69}, "localised_orbitals": [{"eV": -1.06, "spin": "both", "filling": 1.0, "share_on_the_near_atoms": 0.45, "largest_shares": {"Al127": 0.16, "Al125": 0.15, "O161": 0.03, "O163": 0.03}}, {"eV": -1.05, "spin": "both", "filling": 1.0, "share_on_the_near_atoms": 0.4, "largest_shares": {"Al127": 0.14, "Al125": 0.13, "O161": 0.03, "Sn20": 0.02}}], "included_correction_for_periodic_images_eV": 0.0, "near_atoms_angstrom": {"Al127": [1.17, 0.16, 0.3], "O161": [0.36, 0.66, -1.19], "Al125": [-0.41, -1.79, 0.91], "Al126": [-1.4, 1.02, -1.22], "O180": [1.49, 1.79, 1.11], "O220": [-2.7, 0.12, -0.41], "O195": [-1.61, -2.44, -0.3], "O159": [2.82, -0.52, 0.66], "O163": [0.9, -2.69, -0.94], "Al135": [0.59, 0.14, -2.95], "O148": [-1.48, -1.36, 2.27], "O221": [-1.21, 0.72, -2.98], "O198": [-1.61, 2.78, -1.0], "O205": [2.18, -0.71, -2.47], "O153": [0.14, 0.9, 3.42], "Al128": [1.62, 1.57, 2.84], "Al116": [-0.46, -0.78, 3.62], "Al108": [-0.58, -3.49, -1.3], "O162": [0.06, -3.4, 1.68], "O151": [1.22, 3.61, -0.93], "Al103": [2.02, 3.41, 0.6], "Al142": [1.92, 2.99, -2.43], "Al110": [-0.44, 4.06, -1.48], "Al122": [-3.36, 3.4, -0.83], "O213": [-1.23, -3.79, -2.81], "O186": [0.14, 3.82, -3.13], "O192": [-0.51, -5.15, -0.57], "O203": [2.62, -3.54, -2.97], "O152": [-3.07, 4.41, -2.36], "O189": [3.12, 4.09, -3.13], "Al104": [-0.9, -4.02, -4.47], "Al120": [-4.0, -4.85, -1.82], "Al99": [3.66, -4.94, -2.95], "Al145": [-3.29, 4.62, -4.1], "O184": [4.85, -4.97, -1.71], "O209": [3.72, -4.87, -4.77]}}, "change of HSE06's formation energy in a cell of twice the area, eV": 0.25, "higher_forms_without_the_electronic_search": {"r²SCAN": [{"eV_higher": 0.76, "net_spin_moment_mu_B": 0, "broken_bonds_angstrom": {"Al127–O149": 2.45}}]}}], "to_add_to_HSE06's_formation_energies_eV": {"with O from amorphous Al₂O₃ that is in equilibrium with the element Al": -5.04}, "agreement_of_the_functionals": {"formation_energies_of_one_sign": "3 of 3"}, "run_times": ["r²SCAN relaxation in our DFT code, 16 runs (220 to 221 atoms): 80 to 1,384 s each on 16 vCPUs (AMD EPYC, AMD EPYC 9755, Intel Xeon).", "search of the defect's forms with the learned potential PET-MAD, 2 runs (220 atoms): 214 to 253 s each on 16 vCPUs (Intel Xeon).", "r²SCAN single point with a search for lower states in our DFT code, 4 runs (220 to 221 atoms): 106 to 240 s each on 16 vCPUs (AMD EPYC, Intel Xeon, Intel Xeon 6975P-C).", "r²SCAN rough single points on the proposed forms in our DFT code, 2 runs (220 atoms): 78 to 127 s each on 16 vCPUs (Intel Xeon).", "relaxations with a learned potential, and not DFT, 6 runs (220 atoms): 6 to 13 s each on one shared H100.", "r²SCAN relaxation in our DFT code, 2 runs (220 to 221 atoms): 11 to 14 s each on one H100.", "HSE06 relaxation in our DFT code (221 atoms): 338 s on 16 vCPUs (AMD EPYC).", "HSE06 single point with a search for lower states in our DFT code (221 atoms): 36 s on one H200.", "HSE06 relaxation in our DFT code, 7 runs (220 to 442 atoms): 16 to 95 s each on one H100.", "HSE06 single point with a search for lower states in our DFT code, 4 runs (220 atoms): 35 to 114 s each on one H100.", "HISS single point with a search for lower states in our DFT code, 3 runs (220 atoms): 47 to 50 s each on one H100.", "HISS single point with a search for lower states in our DFT code (221 atoms): 60 s on one H200.", "TASK single point with a search for lower states in our DFT code, 3 runs (220 atoms): 11 to 13 s each on one H100.", "TASK single point with a search for lower states in our DFT code (221 atoms): 124 s on 16 vCPUs (AMD EPYC).", "single point with HSE06+D3(BJ) in our DFT code (4 atoms): 22 s on 16 vCPUs (Intel Xeon)."]}